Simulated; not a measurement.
{"formula": "Pd2Al", "space_group": "Pnma", "property": "relaxed structure and ground state", "method": {"name": "r²SCAN", "program": "ABINIT 10.8.3", "in_general": "The crystal is relaxed with density functional theory in ABINIT, a plane-wave PAW code, using r²SCAN, a meta-GGA functional, with spin. DFT starts from a learned potential's guess (PET-MAD or PET-OMat) where that lies near the starting structure, and from the starting structure too where the guess goes far. A few collinear magnetic orders are tried wherever a moment survives, and the relaxation keeps the starting symmetry unless such an order lowers it. All this is at 0 K, for perfectly ordered crystals, without zero-point energy, spin–orbit coupling, a Hubbard U or long-range dispersion forces. ABINIT's PAW files are the JTH set, which was made with PBE."}, "structure": {"cell": {"a": 5.439, "b": 4.081, "c": 7.816}, "sites": [["Pd", "4c", 0.0419, 0.25, 0.2111], ["Pd", "4c", 0.1653, 0.25, 0.5666], ["Al", "4c", 0.1958, 0.25, 0.8948]], "relaxed_in": "r²SCAN", "starting_structure": "a calculated one from the Materials Project", "before_relaxation": {"space_group": "Pnma", "cell": {"a": 5.42, "b": 4.072, "c": 7.813}, "sites": [["Pd", "4c", 0.0426, 0.25, 0.2118], ["Pd", "4c", 0.1658, 0.25, 0.5661], ["Al", "4c", 0.1946, 0.25, 0.8949]]}}, "values": {"volume_Å3_per_atom": 14.46, "density_g_per_cm3": 9.18, "formation_energy_eV_per_atom": -0.814, "band_gap_eV": 0.0, "magnetic_order": "none"}, "notes_on_the_results": {"notes": ["Relaxed Pd₂Al: space group Pnma, 12 atoms in the primitive cell, 14.46 Å³ per atom, 9.18 g/cm³", "Neighbours: Pd1 has 5 Al (2 at 2.55, 1 at 2.61 and 2 at 2.87 Å) and 8 Pd at 2.79 to 2.98 Å. Pd2 has 5 Al (2 at 2.56, 2 at 2.57 and 1 at 2.90 Å) and 8 Pd at 2.82 to 2.98 Å. Al has 10 Pd at 2.55 to 2.90 Å. The shortest Al–Al distance is 3.38 Å.", "Formation energy: −0.814 eV per atom, from fcc Pd (space group Fm-3m, ferromagnetic in r²SCAN, unlike the real metal; the moments lower it by about 10 meV per atom) and fcc Al (space group Fm-3m).", "Magnetism: no moments. No lower state came from starting with parallel spins.", "Band gap (r²SCAN): none, so it is a metal. The density of states at the Fermi level, averaged over about 0.1 eV, is 0.39 per eV per atom."]}, "run_times": {"this_calculation": ["ABINIT, r²SCAN single point, 4 runs (12 atoms): from 3.3 min (36 k-points, spin-polarised, light settings) to 10 min (280 k-points) on 16 vCPUs, summing to 25 min.", "The learned potential PET-OMat, finite-difference Hessian to precondition DFT's relaxation, 2 runs (12 atoms): 9 to 11 s each on 4 vCPUs (AMD EPYC).", "ABINIT, r²SCAN relaxation, 2 runs (12 atoms, 2 steps): 8.8 min (120 k-points) and 16 min (280 k-points) on 16 vCPUs (AMD EPYC).", "ABINIT, r²SCAN single point with band energies (12 atoms, 280 k-points, bands at 150 k-points): 12 min on 16 vCPUs (AMD EPYC).", "Together these used 16 vCPU-hours."]}}